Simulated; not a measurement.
{"formula": "LuGaO3", "space_group": "Pnma", "property": "phonon spectrum", "method": {"name": "harmonic phonons by finite displacements in r²SCAN", "program": "The DFT code for the forces and phonopy 4.13 for the interpolation, with our own scripts for the force constants and sums", "known_error": "In our tests of r²SCAN on insulators without moments, the highest optical frequency at Γ, without any longitudinal shift, was typically 1.3% from the measured one (91 crystals) and the entropy at 298 K 1.2% (62), with nine in ten within about 6 and 4%, but one soft polar mode was 30% too low."}, "notes": ["The force constants are from frozen waves at 8 distinct wavevectors, on a superlattice that is at least 10 Å across.", "The LO–TO splitting is from Born charges and ε∞ found by perturbation theory with r²SCAN.", "The sums over the modes are given whether or not the crystal survives to each temperature, and leave out anharmonicity and thermal expansion.", "An instability between the calculated wavevectors could be missed, as could a weak one to a uniform strain.", "The Debye temperature is that of a Debye spectrum with the same mean frequency, and can lie far from the usual one, which rests on the sound waves.", "The dispersion's lines are in the reciprocal axes of the conventional cell, and run from Γ up to the wave that doubles the primitive cell. A point with * is interpolated, which is least sure for the lowest branches, and can make a real mode imaginary. At ζ = 0 the longitudinal modes have their shift for that direction.", "Wavevectors q are in the reciprocal axes of the conventional cell.", "The remaining notes are on the crystal's structure and ground state.", "Another structure of this formula, one from the Materials Project in space group P6_3cm, lies 22 meV per atom below the crystal.", "The gap in r²SCAN is typically 20 to 30% too narrow, by our tests."], "values": {"has_imaginary_modes": false, "highest_frequency_cm-1": 674, "optical_frequencies_at_gamma_cm-1": [79, 106, 110, 112, 119, 120, 136, 139, 155, 161, 163, 163, 175, 189, 192, 240, 240, 247, 255, 265, 287, 287, 293, 294, 296, 324, 324, 332, 342, 351, 361, 364, 382, 383, 385, 405, 405, 407, 412, 444, 453, 476, 505, 527, 529, 532, 542, 556, 568, 571, 577, 581, 582, 612, 627, 657, 674], "frequencies_at_zone_boundary_cm-1": {"q = (0, 1/2, 0)": [66, 66, 77, 77, 94, 94, 110, 110, 127, 127, 139, 139, 169, 169, 178, 178, 215, 215, 223, 223, 257, 257, 276, 276, 288, 288, 300, 300, 321, 321, 344, 344, 349, 349, 368, 368, 399, 399, 426, 426, 432, 432, 477, 477, 492, 492, 519, 519, 558, 558, 564, 564, 570, 570, 592, 592, 636, 636, 671, 671], "q = (1/2, 0, 1/2)": [73, 73, 79, 79, 100, 100, 104, 104, 114, 114, 162, 162, 166, 166, 182, 182, 194, 194, 247, 247, 254, 254, 258, 258, 272, 272, 292, 292, 328, 328, 342, 342, 363, 363, 404, 404, 406, 406, 428, 428, 449, 449, 454, 454, 470, 470, 523, 523, 561, 561, 564, 564, 576, 576, 605, 605, 642, 642, 655, 655], "q = (1/2, 1/2, 0)": [74, 74, 74, 74, 100, 100, 100, 100, 128, 128, 128, 128, 208, 208, 208, 208, 228, 228, 228, 228, 246, 246, 246, 246, 272, 272, 272, 272, 336, 336, 336, 336, 366, 366, 366, 366, 422, 422, 422, 422, 459, 459, 459, 459, 524, 524, 524, 524, 538, 538, 538, 538, 576, 576, 576, 576, 665, 665, 665, 665], "q = (1/2, 0, 0)": [79, 79, 83, 83, 99, 99, 112, 112, 125, 125, 135, 135, 156, 156, 210, 210, 229, 229, 233, 233, 235, 235, 246, 246, 274, 274, 297, 297, 322, 322, 346, 346, 361, 361, 377, 377, 391, 391, 429, 429, 464, 464, 488, 488, 494, 494, 504, 504, 557, 557, 562, 562, 570, 570, 589, 589, 659, 659, 659, 659], "q = (0, 0, 1/2)": [81, 81, 82, 82, 91, 91, 98, 98, 120, 120, 145, 145, 164, 164, 209, 209, 221, 221, 234, 234, 238, 238, 249, 249, 276, 276, 310, 310, 312, 312, 328, 328, 374, 374, 388, 388, 406, 406, 417, 417, 432, 432, 468, 468, 471, 471, 500, 500, 533, 533, 567, 567, 580, 580, 606, 606, 659, 659, 669, 669], "q = (1/2, 1/2, 1/2)": [85, 85, 85, 85, 95, 95, 95, 95, 129, 129, 129, 129, 183, 183, 183, 183, 235, 235, 235, 235, 250, 250, 250, 250, 279, 279, 279, 279, 346, 346, 346, 346, 365, 365, 365, 365, 425, 425, 425, 425, 450, 450, 450, 450, 503, 503, 503, 503, 557, 557, 557, 557, 582, 582, 582, 582, 657, 657, 657, 657], "q = (0, 1/2, 1/2)": [86, 86, 88, 88, 99, 99, 104, 104, 107, 107, 121, 121, 213, 213, 213, 213, 222, 222, 223, 223, 232, 232, 237, 237, 280, 280, 302, 302, 307, 307, 324, 324, 374, 374, 396, 396, 411, 411, 426, 426, 435, 435, 446, 446, 488, 488, 519, 519, 533, 533, 538, 538, 574, 574, 609, 609, 666, 666, 669, 669]}, "dispersion_cm-1": {"(ζ, 0, 0)": {"ζ = 0": [0, 0, 0, 79, 106, 110, 112, 119, 120, 136, 139, 155, 161, 163, 163, 175, 191, 192, 240, 247, 252, 255, 265, 287, 287, 294, 294, 296, 324, 332, 342, 351, 361, 362, 382, 383, 385, 405, 405, 407, 412, 444, 445, 453, 505, 527, 529, 532, 542, 550, 556, 571, 577, 581, 582, 612, 627, 657, 666, 674], "ζ = 1/4*": [44, 55, 83, 86, 99, 110, 111, 112, 114, 123, 135, 148, 157, 161, 187, 191, 193, 202, 240, 242, 250, 257, 262, 272, 276, 286, 290, 303, 308, 335, 347, 349, 359, 366, 373, 382, 390, 399, 414, 428, 444, 445, 452, 470, 492, 513, 525, 530, 530, 557, 557, 574, 575, 582, 586, 597, 640, 657, 664, 671], "ζ = 1/2": [79, 79, 83, 83, 99, 99, 112, 112, 125, 125, 135, 135, 156, 156, 210, 210, 229, 229, 233, 233, 235, 235, 246, 246, 274, 274, 297, 297, 322, 322, 346, 346, 361, 361, 377, 377, 391, 391, 429, 429, 464, 464, 488, 488, 494, 494, 504, 504, 557, 557, 562, 562, 570, 570, 589, 589, 659, 659, 659, 659]}, "(0, ζ, 0)": {"ζ = 0": [0, 0, 0, 79, 106, 110, 112, 119, 120, 136, 139, 161, 163, 163, 175, 186, 189, 192, 240, 240, 247, 265, 281, 287, 287, 293, 294, 323, 324, 324, 332, 342, 351, 361, 364, 382, 383, 405, 405, 407, 412, 444, 453, 476, 505, 526, 527, 529, 532, 556, 558, 568, 571, 581, 582, 612, 627, 643, 657, 674], "ζ = 1/4*": [35, 41, 59, 82, 101, 103, 105, 115, 127, 130, 136, 153, 166, 168, 173, 187, 196, 202, 232, 241, 245, 268, 275, 283, 284, 292, 292, 316, 322, 322, 337, 344, 350, 351, 373, 375, 383, 404, 415, 417, 429, 444, 445, 480, 510, 510, 515, 526, 546, 558, 562, 565, 568, 579, 582, 606, 630, 642, 663, 674], "ζ = 1/2": [66, 66, 77, 77, 94, 94, 110, 110, 127, 127, 139, 139, 169, 169, 178, 178, 215, 215, 223, 223, 257, 257, 276, 276, 288, 288, 300, 300, 321, 321, 344, 344, 349, 349, 368, 368, 399, 399, 426, 426, 432, 432, 477, 477, 492, 492, 519, 519, 558, 558, 564, 564, 570, 570, 592, 592, 636, 636, 671, 671]}, "(0, 0, ζ)": {"ζ = 0": [0, 0, 0, 79, 106, 110, 112, 119, 120, 136, 139, 155, 161, 163, 163, 189, 190, 192, 240, 240, 255, 255, 265, 287, 293, 294, 296, 320, 324, 332, 342, 351, 357, 361, 364, 382, 385, 405, 405, 405, 407, 412, 453, 476, 505, 527, 529, 532, 542, 546, 568, 571, 577, 581, 582, 599, 627, 657, 664, 674], "ζ = 1/4*": [46, 49, 88, 89, 94, 109, 109, 110, 111, 117, 127, 157, 158, 172, 179, 189, 206, 206, 232, 245, 254, 256, 264, 275, 280, 287, 290, 314, 317, 327, 335, 338, 358, 373, 386, 387, 395, 395, 404, 415, 420, 441, 454, 455, 483, 501, 510, 518, 537, 566, 567, 568, 572, 573, 597, 601, 650, 657, 663, 674], "ζ = 1/2": [81, 81, 82, 82, 91, 91, 98, 98, 120, 120, 145, 145, 164, 164, 209, 209, 221, 221, 234, 234, 238, 238, 249, 249, 276, 276, 310, 310, 312, 312, 328, 328, 374, 374, 388, 388, 406, 406, 417, 417, 432, 432, 468, 468, 471, 471, 500, 500, 533, 533, 567, 567, 580, 580, 606, 606, 659, 659, 669, 669]}}, "density_of_states": {"bin_width_cm-1": 40, "percent_of_modes": [0, 3, 11, 5, 6, 7, 10, 5, 7, 7, 7, 6, 5, 6, 8, 1, 7]}, "mean_frequency_cm-1": 342, "mean_frequency_by_element_cm-1": {"Lu": 132, "Ga": 243, "O": 445}, "debye_temperature_of_the_mean_frequency_K": 656, "widest_gap_cm-1": 15, "branch_groups": [{"branches": 56, "range_cm-1": [0, 612], "kinetic_energy_percent": {"O": 57, "Lu": 21, "Ga": 21}}, {"branches": 4, "range_cm-1": [627, 674], "kinetic_energy_percent": {"O": 96}}], "zero_point_energy_meV_per_atom": 63.6, "vibrational_free_energy_meV_per_atom": {"50 K": 63, "100 K": 62, "200 K": 52, "298 K": 36, "600 K": -53, "1000 K": -226}, "vibrational_entropy_J_per_K_mol_atoms": {"50 K": 1.4, "100 K": 5.0, "200 K": 13.0, "298 K": 20.0, "600 K": 35.2, "1000 K": 47.4}, "isochoric_heat_capacity_J_per_K_mol_atoms": {"50 K": 3.0, "100 K": 7.9, "200 K": 15.5, "298 K": 19.4, "600 K": 23.3, "1000 K": 24.3}, "isochoric_specific_heat_at_298_K_J_per_g_K": 0.332, "mean_on_site_force_constant_N_per_m": {"Lu": 245, "Ga": 280, "O": 204}, "rms_displacement_along_one_axis_at_298_K_Å": {"Lu": 0.064, "Ga": 0.059, "O": 0.072}, "rms_displacement_along_one_axis_at_0_K_Å": {"Lu": 0.03, "Ga": 0.035, "O": 0.053}, "rms_displacement_by_axis_at_298_K_Å": {"Lu": {"a": 0.058, "b": 0.069, "c": 0.065}, "Ga": {"a": 0.06, "b": 0.058, "c": 0.06}, "O": {"a": 0.069, "b": 0.075, "c": 0.071}}}, "structure": {"cell": {"a": 5.498, "b": 7.494, "c": 5.176}, "sites": [["Lu", "4c", 0.0712, 0.25, 0.4793], ["Ga", "4a", 0, 0, 0], ["O", "4c", 0.4581, 0.25, 0.6173], ["O", "8d", 0.1938, 0.5594, 0.6911]], "relaxed_in": "r²SCAN", "starting_structure": "a calculated one from the Open Quantum Materials Database"}, "ground_state": {"method": "r²SCAN", "program": "dft", "energy_above_hull_meV_per_atom": 35, "magnetic_order": "none"}, "notes_on_the_results": {"notes": ["The optical frequencies at Γ are without the shift of the longitudinal modes, which takes none above the highest.", "The zone's boundary is listed only where a wave doubles the cell. The softest mode there has 69% of its kinetic energy on Lu, 18% on Ga and 13% on O, and moves the atoms mostly along c. Lu moves furthest."]}, "run_times": {"this_property": ["r²SCAN single point, 21 runs (20 atoms, 64 k-points): 25 to 40 s each on 4 vCPUs (AMD EPYC), summing to 11 min.", "r²SCAN single point, 60 runs (40 atoms, 32 k-points): 13 to 36 s each on 16 vCPUs, summing to 22 min.", "r²SCAN DFPT permittivity and Born charges with their ground state (20 atoms, 54 k-points, further k-points of its own for the field's response): 21 s on 16 vCPUs (AMD EPYC).", "phonopy, phonon spectrum and thermal properties from given force constants (20 atoms): 4 s on 4 vCPUs (AMD EPYC).", "phonopy, phonon density of states from given force constants (20 atoms): 2 s on 4 vCPUs (AMD EPYC).", "phonopy, phonon dispersion from given force constants (20 atoms): 1 s on 4 vCPUs (AMD EPYC).", "Together these used 6.6 vCPU-hours."]}}